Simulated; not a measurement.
{"formula": "BaLaMg6", "space_group": "Amm2", "property": "orbital make-up of the electronic states", "method": {"name": "r²SCAN, with Löwdin's projections of the states", "program": "our DFT code", "known_error": "In our tests on 61 crystals, our DFT code and VASP agreed within 0.05 eV on a centre and 1 point on a share nine times in ten, but another choice of orbitals often changes a share by 10 to 60% of itself, and typically moves a centre by 0.1 eV, or by 0.3 for an early metal's d and 0.7 for a metal's p."}, "notes": ["Our DFT code projects the states on free atoms' orbitals, made orthogonal by Löwdin's method, and our own script averages over energy, so counts and shares are approximate.", "A shell's centre is the mean energy of the middle 80% of its filled states, over all its element's atoms, and its marks are the means around their 10% and 90% points. Its count includes its share of the bonds, so a formally empty shell has one too.", "Energies are from the Fermi level, and states are counted down to −12 eV, or −17 for Ba 5p and La 5d. A shell may have gaps between its marks, so its centre is a mean and needn't be a level. Weight in a distant band can pull a mark far out, and the centre too.", "Densities of states are of both spins, and are converged to about 5%, except beside narrow peaks and in dips. Those at the Fermi level are averaged over about 0.1 eV, so beside a steep edge they take in its tail.", "The empty d shell of Ba is projected on for the shares, and not for the counts.", "The d shells of Ba and La are wide enough to take in part of the neighbours' states, so their weight in the filled states and at the Fermi level can be too high.", "The f shell of La is empty in the free atom, so its count is mixed in from other states, and its weight in the filled states and at the Fermi level depends much on the projection.", "These states are calculated without spin–orbit coupling, which would split Ba 5p."], "caution": "Some of these results are doubtful; see the notes after them.", "structure": {"cell": {"a": 5.317, "b": 7.493, "c": 12.075}, "sites": [["Ba", "2a", 0, 0, 0], ["La", "2b", 0.5, 0, 0.3019], ["Mg", "2a", 0, 0, 0.482], ["Mg", "2b", 0.5, 0, 0.8032], ["Mg", "4d", 0, 0.2183, 0.7377], ["Mg", "4e", 0.5, 0.2067, 0.5649]], "relaxed_in": "r²SCAN", "starting_structure": "a calculated one from the Materials Project"}, "values": {"filled_shells": {"Ba 5p": {"electrons_per_atom": 6.0, "centre_eV": -13.69, "lower_mark_eV": -13.7, "upper_mark_eV": -13.6}, "La 5d": {"electrons_per_atom": 3.2, "centre_eV": -0.97, "lower_mark_eV": -2.5, "upper_mark_eV": -0.1}, "La 4f": {"electrons_per_atom": 0.1, "centre_eV": -0.6, "lower_mark_eV": -1.9, "upper_mark_eV": -0.1}}, "states_at_the_fermi_level_per_eV_per_atom": 1.07, "mean_states_per_eV_per_atom_in_ranges_from_the_fermi_level": {"−1.5 to 0 eV": 0.6, "−0.3 to 0 eV": 0.96, "0 to 0.3 eV": 0.83, "0 to 1.5 eV": 0.66}, "shares_at_the_fermi_level_percent": {"La 5d": 30, "Ba 5d": 29, "La 4f": 1, "the rest": 40}, "states_at_the_fermi_level_per_eV_per_atom_of_its_element": {"Ba 5d": 2.45, "La 5d": 2.59, "La 4f": 0.12}}, "ground_state": {"method": "r²SCAN", "program": "our DFT code", "energy_above_hull_meV_per_atom": 116, "magnetic_order": "none"}, "notes_on_the_results": {"notes": ["Within 1.5 eV of the Fermi level the density of states, per eV and atom and averaged over about 0.1 eV, is highest (1.11) at −0.05 eV. It stays above half of that from −0.88 to +0.53 eV. Within 1.5 eV of the Fermi level it is lowest (0.33) at −1.35 eV.", "The rest of the states lies in shells that aren't named, such as most elements' outer s, or in no orbital, as between the atoms. At the Fermi level it is so large that the named shells are a poor description. Most metals' empty p shells aren't projected on, so their neighbours' counts and shares take in part of that weight.", "The remaining notes are on the crystal's structure and ground state.", "Learned potentials relaxed some other structures of this formula and put them higher, and DFT didn't calculate them, so one may still be lower."]}, "run_times": {"this_property": ["Our DFT code, r²SCAN single point with density of states, 2 runs (8 atoms, 252 k-points, 1,573-point k-mesh for the density of states): 24 to 26 s each on 16 vCPUs (AMD EPYC).", "Of these, the runs added for the analysis of the shells (methods run: r²SCAN) used 6.9 vCPU-minutes.", "Of these, the runs added for the analysis of the Fermi level (methods run: r²SCAN) used 6.4 vCPU-minutes.", "A calculation may also rest on runs that weren't added for it."]}}